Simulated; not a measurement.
{"series": "Sb in place of the Si on the dangling bonds in a stack of HfO₂/SiO₂ on Si₀.₇₅Ge₀.₂₅(001)", "what_changes": "the site", "about": "These values are gathered from the members' own records, and the series may have further members that aren't given here. A pair of members is compared in the methods that have both. The methods disagree on it if two put it in opposite orders, each by more than any stated margin, and it's otherwise too close to tell if one is within that margin. Signs are counted likewise. A percentage is null where the mean size is within the margin. Agreement between methods doesn't show that they're right.", "quantities": [{"quantity": "the energy that passivation takes up, in eV, with atoms exchanged with their elements and the Fermi level at mid-gap in Si₀.₇₅Ge₀.₂₅", "methods_and_checks": ["Plane-wave PAW DFT, with waves that fade out about a cutoff of 510 eV and end at 561, the one k-point (¼, ¼, ¼) and 0.01 eV of Gaussian smearing. The meta-GGA r²SCAN and the screened hybrid HSE06 each relaxed all the atoms, at a fixed lattice. The learned potential PET-MAD proposed the forms. Each defect is in its lowest held charge, and a group such as OH is whole unless a note says otherwise. A layer's band edges are calculated apart, in the same functional on a k-mesh, and lined up by the potential at its inner atoms. They are the bulk material's, and lack a thin layer's confinement, though a monolayer's are those of the lone sheet. A crystal's have r²SCAN's shift from spin–orbit coupling, which nothing else has, and a glass's lie in the tails of its bands. Against 10 measured activation energies of H₂'s reaction with dangling bonds and of the H's loss, with zero-point terms, HSE06 was 0.35 eV off on average (16% of their size). That missed our marks, but beat predicting no change between like cases. The others' mean misses were: HISS 0.36 eV (17%), r²SCAN 0.39 eV (18%). At the Si and Ge of a channel, its barriers counted from H₂ in the gas were on average 0.33 eV too low (21%), and its energies to free an H atom 0.48 eV too high (18%). Some of the measured barriers count from H₂ dissolved in the oxide, which could move that first error by 0.1 eV (6%) either way. Those are all in Si, SiGe, SiC or SiO₂, and no other material's, passivant's or step's energy was checked. r²SCAN's anharmonic X–H stretches were on average 2.6% from 12 measured ones, some of them on free surfaces. That failed our check, as it did no better between like cases than predicting no change. Against 10 measured levels of dangling bonds at Si and SiC under SiO₂, HSE06 was 0.58 eV off on average (28% of the gap). That failed our check, as it did no better between like cases than predicting no change. On Si its +1/0 levels were on average 0.31 eV too low (28%), and its 0/−1 levels 0.13 eV too high (12%). On SiC those of a C adatom over a second-layer C, which may not be the measured centre, were 2.01 eV too high (62%). Against 46 measured levels of main-group defects in bulk crystals, placed in the middle of such stacks' channels, HSE06 gave a value for 43, and was 0.13 eV off on average (7% of the gap). That missed our marks, but beat predicting no change between like cases. Against 24 measured levels of transition metals placed likewise, HSE06 was 0.18 eV off on average (13% of the gap). That passed our check. Against 9 measured levels in insulators, which are less surely assigned, HSE06 gave a value for 7, and was 0.54 eV off on average (8% of the insulator's calculated gap), mostly too low. That missed our marks, but beat predicting no change between like cases. Against 36 measured valence offsets at insulators, HSE06 was 0.73 eV off on average (36% of their size), mostly too low. That missed our marks, but beat predicting no change between like cases. HSE06's isotropic hyperfine couplings were a median of 22% from 9 measured ones. That missed our marks, but beat predicting no change between like cases. For HfO₂/SiO₂ on Si₀.₇₅Ge₀.₂₅(001), the HSE06 barrier for holes from amorphous HfO₂ into amorphous SiO₂, as a mean over its interfaces, is 0.54 eV (53%) under the median of 2 laboratories' measurements. "], "members": [{"member": "a dangling bond on Si, backed by one Ge, one O and one Si, at H102, 0.6 Å into the Si₀.₇₅Ge₀.₂₅ from interface 1, the upper (001) face of Si₀.₇₅Ge₀.₂₅ under SiO₂", "HSE06": 0.23, "HISS": 0.23, "r²SCAN": 0.2}, {"member": "a dangling bond on Si, backed by two Ge and one O, at H114, 0.4 Å into the Si₀.₇₅Ge₀.₂₅ from interface 4, the lower (001) face of Si₀.₇₅Ge₀.₂₅ under SiO₂", "HSE06": -0.06, "HISS": -0.02, "r²SCAN": -0.07}, {"member": "a dangling bond on Si, backed by two Ge and one Si, at H116, 0.6 Å into the Si₀.₇₅Ge₀.₂₅ from interface 4, the lower (001) face of Si₀.₇₅Ge₀.₂₅ under SiO₂", "HSE06": -1.05, "HISS": -1.13, "r²SCAN": -1.04}], "agreement": {"margin": 0.05, "all methods": {"on_each_member's_sign": {"agree": 2, "disagree": 0, "too_close_to_tell": 1}, "on_each_pair's_order": {"agree": 3, "disagree": 0}}, "HISS against HSE06": {"on_each_member's_sign": {"agree": 2, "disagree": 0, "too_close_to_tell": 1}, "on_each_pair's_order": {"agree": 3, "disagree": 0}, "mean_difference": -0.0133, "mean_absolute_difference_as_percent_of_the_mean_size": 9.0, "mean_absolute_difference_in_changes_between_members_as_percent_of_their_mean_size": 9.4}, "r²SCAN against HSE06": {"on_each_member's_sign": {"agree": 3, "disagree": 0}, "on_each_pair's_order": {"agree": 3, "disagree": 0}, "mean_difference": -0.01, "mean_absolute_difference_as_percent_of_the_mean_size": 3.7, "mean_absolute_difference_in_changes_between_members_as_percent_of_their_mean_size": 3.1}}}]}